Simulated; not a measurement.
{"formula": "Ta2V3Fe", "space_group": "R-3m", "property": "magnetic moments under pressure", "method": {"name": "r²SCAN, from cells of slightly less and more volume with the shape and atoms relaxed, at 0 K", "program": "dft", "known_error": "In our tests of r²SCAN on three strongly magnetic metals, the net moment's fall with pressure was within 12% of the measured one in two of them, but three times too small in YFe₂, and in 29 crystals whose d ln m/d ln V was 1 or more, another meta-GGA found no magnetic order in half, and typically differed by a factor of two in the rest."}, "notes": ["The values leave out spin–orbit coupling.", "The remaining notes are on the crystal's structure and ground state.", "r²SCAN can give a metal moments that are too large, or that the real one lacks, and can choose the wrong order."], "values": {"log_moment_slope_with_log_volume": 4.35, "hydrostatic_bulk_modulus_GPa": 207}, "structure": {"cell": {"a": 4.99, "c": 12.046}, "sites": [["Ta", "6c", 0, 0, 0.3734], ["V", "9d", 0.5, 0, 0.5], ["Fe", "3a", 0, 0, 0]], "relaxed_in": "r²SCAN", "starting_structure": "a calculated one from the Alexandria database"}, "ground_state": {"method": "r²SCAN", "program": "dft", "energy_above_hull_meV_per_atom": 0, "magnetic_order": "antiferromagnetic"}, "notes_on_the_results": {"notes": ["With 2% less and more volume (steps of 0.02 in ln V), and the shape and atoms relaxed, in the same magnetic order, the pressure changes by +4.31 and −3.99 GPa, which is a bulk modulus of 207 GPa. Each 1% of volume changes a by 0.34% and c by 0.32%.", "The integral of the spin density's size, which is 0.36 μB per atom, changes by −9.29% when squeezed and by +8.13% when stretched, so d ln m/d ln V is 4.35."]}, "run_times": {"this_property": ["r²SCAN relaxation in a fixed cell, 5 runs (12 atoms, 500 k-points, spin-polarised): from 22 s (2 steps) to 32 s (3 steps) on 16 vCPUs (AMD EPYC), summing to 2.1 min."]}}